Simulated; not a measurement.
{"formula": "MgAu", "space_group": "Pm-3m", "property": "surface energy and work function", "of": {"face": "(1 1 1)", "terminations": ["Au, with Mg at 0.94 Å beneath it as cut", "Mg, with Au at 0.94 Å beneath it as cut"]}, "method": {"name": "r²SCAN on a slab", "program": "dft", "known_error": "In our r²SCAN tests, work functions were 0.2 eV too low on average and up to 0.7 (37 faces of 16 crystals), and five elements' mean surface energies within 21% of measurement; compounds' are untested."}, "notes": ["The surface stress is rough: in our test on one face of a metal, it went from 0.8 to 1.9 N/m with the mesh and the thickness.", "The cut breaks 32.4 Mg–Au (2.83 Å), 16.2 Au–Au (3.27 Å) and 16.2 Mg–Mg (3.27 Å) bonds per nm², for the two new faces together.", "The slab's two sides differ, so its energy and stress are their means, and any pair of numbers is in the order of the terminations.", "The slab is bare and stoichiometric. A learned potential (PET-OMat) chose its cut and starting positions, from which r²SCAN relaxed it, with its middle held. A reconstruction may have been missed, and no other thickness was tried.", "The values leave out spin–orbit coupling."], "caution": "The crystal's structure or ground state is in some doubt; see the notes after the results.", "values": {"mean_surface_energy_J_per_m2": 1.09, "work_function_eV": [4.25, 3.45], "mean_tensile_surface_stress_averaged_over_directions_N_per_m": 0.9, "outer_atoms_move_out_from_slab_middle_A": [{"Au": -0.34}, {"Mg": -0.14}]}, "structure": {"cell": {"a": 3.271}, "sites": [["Mg", "1a", 0, 0, 0], ["Au", "1b", 0.5, 0.5, 0.5]], "relaxed_in": "r²SCAN", "starting_structure": "a measured one from the Crystallography Open Database", "slab": {"atoms": 16, "thickness_A": 15.1, "surface_cell": {"a": 4.63, "b": 4.63, "gamma": 60.0}}}, "ground_state": {"method": "r²SCAN", "program": "dft", "energy_above_hull_meV_per_atom": 0, "magnetic_order": "none"}, "notes_on_the_results": {"notes": ["Another cut of this face gives 1.06 J/m².", "The remaining notes are on the crystal's structure and ground state.", "Learned potentials relaxed some other structures of this formula and put them higher, and DFT didn't calculate them, so one may still be lower."]}, "run_times": {"this_property": ["The learned potential PET-OMat, first guess at the structure, which DFT may not use (2 atoms): 10 s on 4 vCPUs (AMD EPYC).", "The learned potential PET-OMat, screening and relaxations of candidate slabs, 3 runs (at most 112 atoms): from 17 s (1 face) to 37 s (7 faces) on 16 vCPUs (AMD EPYC), summing to 73 s.", "r²SCAN relaxation in a fixed cell, 5 runs (cell with vacuum): from 11 s (10 atoms, 144 k-points, 4 steps) to 34 s (32 atoms, 40 k-points, 4 steps) on 16 vCPUs (AMD EPYC), summing to 1.7 min.", "r²SCAN single point, 3 runs (cell with vacuum): from 17 s (14 atoms, 204 k-points) to 45 s (32 atoms, 84 k-points) on 16 vCPUs (AMD EPYC), summing to 89 s.", "r²SCAN single point, 7 runs: from 12 s (2 atoms, 5,780 k-points) to 45 s (4 atoms, 2,940 k-points) on 4 vCPUs (AMD EPYC), summing to 3.3 min.", "Together these used 84 vCPU-minutes.", "These runs were for 5 cuts of its faces together."]}}